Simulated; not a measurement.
{"formula": "Sr2SnTeSe5", "space_group": "Cmc2_1", "property": "relaxed structure and formation energy", "method": {"name": "r²SCAN+rVV10", "program": "dft"}, "notes": ["The values with spin–orbit coupling rest on a further run, with no atom moved. All the others leave it out.", "The hull is built from a list of measured and predicted phases of these elements, in the same method. Most of those were relaxed by a learned potential and then loosely by DFT, which in a few left the potential's cell as it was.", "The states at the Fermi level are averaged over about 0.1 eV.", "A label such as Sr1 counts that element's sites, in the structure's order.", "Our list of phases has no other structure of this formula, so none was compared."], "structure": {"cell": {"a": 4.687, "b": 17.575, "c": 12.686}, "sites": [["Sr", "4a", 0, 0.1084, 0], ["Sr", "4a", 0, 0.1294, 0.3542], ["Sn", "4a", 0, 0.4399, 0.2583], ["Te", "4a", 0, 0.2138, 0.6407], ["Se", "4a", 0, 0.0281, 0.6729], ["Se", "4a", 0, 0.288, 0.0405], ["Se", "4a", 0, 0.313, 0.3596], ["Se", "4a", 0, 0.3577, 0.6774], ["Se", "4a", 0, 0.4823, 0.9305]], "relaxed_in": "r²SCAN+rVV10", "before_relaxation": {"source": "a calculated one from the Alexandria database", "space_group": "Cmc2_1", "cell": {"a": 4.729, "b": 18.06, "c": 12.694}, "sites": [["Sr", "4a", 0, 0.1082, 0], ["Sr", "4a", 0, 0.1348, 0.3616], ["Sn", "4a", 0, 0.4364, 0.248], ["Te", "4a", 0, 0.218, 0.6374], ["Se", "4a", 0, 0.0408, 0.6494], ["Se", "4a", 0, 0.2846, 0.0393], ["Se", "4a", 0, 0.3161, 0.3604], ["Se", "4a", 0, 0.3599, 0.6808], ["Se", "4a", 0, 0.4819, 0.9174]]}}, "values": {"formation_energy_eV_per_atom": -1.12, "energy_above_hull_meV_per_atom": 119, "cohesive_energy_eV_per_atom": 3.72, "band_gap_eV": 0.0, "states_at_fermi_level_per_eV_per_atom": 0.11, "unenhanced_sommerfeld_coefficient_mJ_per_K2_per_mol_of_atoms": 0.27, "density_g_per_cm3": 5.19, "volume_Å3_per_atom": 29.03, "magnetic_order": "none", "formation_energy_with_spin_orbit_eV_per_atom": -1.119, "band_gap_with_spin_orbit_eV": 0.0, "states_at_fermi_level_with_spin_orbit_per_eV_per_atom": 0.11, "dimensions_of_bonding": 3, "is_polar": true, "nearest_neighbours_Å": {"Sn–Se": 2.57, "Te–Se": 2.57, "Sr–Se": 3.2}, "neighbours": {"Sr1": "8 Se at 3.20 to 3.34 Å", "Sr2": "8 Se at 3.21 to 3.63 Å", "Sn": "4 Se (1 at 2.57, 1 at 2.58 and 2 at 2.64 Å) [SnSe₄, with angles of 92, 104, 113 and 125°]", "Te": "3 Se (1 at 2.57 and 2 at 2.67 Å) [distorted TeSe₃ trigonal pyramid]", "Se1": "2 Sn at 2.64 Å (125° apart) and 2 Sr at 3.25 and 3.60 Å", "Se2": "2 Te at 2.67 Å (123° apart) and 3 Sr (1 at 3.20 and 2 at 3.63 Å)", "Se3": "1 Sn at 2.57 Å and 3 Sr (1 at 3.23 and 2 at 3.25 Å)", "Se4": "1 Te at 2.57 Å and 4 Sr (2 at 3.25 and 2 at 3.30 Å)", "Se5": "1 Sn at 2.58 Å and 4 Sr (2 at 3.21 and 2 at 3.34 Å)"}, "shortest_distances_of_other_pairs_Å": {"Sr–Te": 3.93, "Sr–Sn": 3.95}, "lowest_mixture_of_other_formulas": [{"formula": "Sr2SnSe5", "space_group": "P2_12_12", "share_of_atoms": 0.889, "formation_energy_eV_per_atom": -1.394, "structure_is_from": "the Materials Project"}, {"formula": "Te", "share_of_atoms": 0.111}], "energy_above_that_mixture_meV_per_atom": 119}, "notes_on_the_results": {"notes": ["DFT reaches this structure both by itself and after a learned potential has taken the relaxation's first steps. No distortion of lower symmetry was looked for, except any that an order of spins or orbitals brings, so the crystal may be unstable against one.", "Through its 8 Se, Sr1 shares faces with 3 Sr, edges with 3 Sr, 2 Sn and 2 Te, and corners with 4 Sr and 2 Sn. Through its 8 Se, Sr2 shares faces with 3 Sr, edges with 3 Sr, 2 Sn and 1 Te, and corners with 4 Sr, 1 Sn and 4 Te. Through its 4 Se, Sn shares edges with 4 Sr, and corners with 3 Sr and 2 Sn (Sn–Se–Sn 125°). Through its 3 Se, Te shares edges with 3 Sr, and corners with 4 Sr and 2 Te (Te–Se–Te 123°).", "The formation energy is relative to fcc Sr (ferromagnetic in r²SCAN+rVV10, unlike the real metal; the moments lower that metal by about 8 meV per Sr atom), grey Sn, trigonal Te and trigonal Se.", "No moments survive from a start with parallel spins. The first, coarse run had moments, which died in the relaxation.", "Its electrons could fill whole bands, but these overlap the next by at least 1.89 eV."], "on_the_method": {"known_error": "On compounds with a large volume per atom in our tests, it missed measured formation enthalpies by 0.06 eV per atom and volumes by 1.7% on average. Its competing phases and elements may have used any of our builds. Put on one zero, their energies agreed within 0.13 meV per atom in nine of ten, but about one magnetic run in fifty ended in another state."}}, "run_times": {"relaxation_and_ground_state": ["The learned potential PET-MAD, first guess at the structure, which DFT may not use (18 atoms): 14 s on 4 vCPUs (Intel Xeon).", "r²SCAN+rVV10 single point, 2 runs (18 atoms, spin-polarised): 40 s (20 k-points) and 65 s (24 k-points) on 4 vCPUs (AMD EPYC).", "r²SCAN+rVV10 single point, 3 runs (18 atoms): from 13 s (80 k-points, light settings) to 36 s (180 k-points) on 16 vCPUs (AMD EPYC), summing to 73 s.", "r²SCAN+rVV10 relaxation, 4 runs (18 atoms, spin-polarised): from 52 s (48 k-points, 9 steps) to 90 s (48 k-points, 13 steps) on 16 vCPUs (AMD EPYC), summing to 4.9 min.", "r²SCAN+rVV10 single point with band energies (18 atoms, 120 k-points, bands at 99 k-points): 39 s on 16 vCPUs (AMD EPYC).", "r²SCAN+rVV10 single point with density of states (18 atoms, 48 k-points, 384-point k-mesh for the density of states): 39 s on 16 vCPUs (AMD EPYC).", "r²SCAN+rVV10+SOC single point with density of states (18 atoms, 48 k-points, 384-point k-mesh for the density of states): 2.0 min on 16 vCPUs (AMD EPYC).", "Together these used 2.7 vCPU-hours."]}}